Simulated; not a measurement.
{"formula": "Pd5Se", "space_group": "C2/m", "property": "Bader charges", "method": {"name": "r²SCAN, with Bader's analysis of the density", "program": "our DFT code", "known_error": "In our tests on over 100 crystals, our DFT code's and VASP's mean charges of an element differed by 0.01 e in the median, and by about 0.3 e at most, in perchlorates, where our DFT code's match a calculation with all the electrons."}, "notes": ["A Bader charge is not an oxidation state: in a salt it's usually smaller, and in an alloy it also counts how the atoms share the space.", "Our own script averages the atoms' charges, and gives any maximum of the density on a bond between two like atoms of a non-metal or metalloid to those atoms.", "Electrons between the atoms, as in an electride, count as an atom's unless the density has a maximum there."], "values": {"mean_charges_e": {"Pd": 0.0, "Se": -0.01}, "mean_basin_volumes_Å3": {"Pd": 15.4, "Se": 15.3}}, "structure": {"cell": {"a": 9.22, "b": 4.381, "c": 5.435, "beta": 122.8}, "sites": [["Pd", "2a", 0, 0, 0], ["Pd", "4i", 0.3076, 0, 0.6737], ["Pd", "4i", 0.3586, 0, 0.2065], ["Se", "2c", 0, 0, 0.5]], "relaxed_in": "r²SCAN", "starting_structure": "a calculated one from the Alexandria database"}, "ground_state": {"method": "r²SCAN", "program": "our DFT code", "energy_above_hull_meV_per_atom": 48, "magnetic_order": "none"}, "run_times": {"this_property": ["Our DFT code, r²SCAN single point with Bader charges (6 atoms, 972 k-points): 34 s on 4 vCPUs (AMD EPYC)."]}}